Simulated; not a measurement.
{"material": "amorphous Al₀.₉Ba₀.₁O₁.₀₅N₀.₂₆ on GaN", "family": "amorphous insulators on GaN and silicon carbide", "design": {"channel": "GaN", "host": "Al", "guest": "Ba", "share": 0.1, "nitrogen": 0.2}, "what": "one periodic stack of amorphous Al₀.₉Ba₀.₁O₁.₀₅N₀.₂₆ and GaN(0001), with two interfaces", "formula": "Al51Ba6Ga120H18N137O66", "method": "Quenched from the melt with the learned potential PET-MAD, and partly relaxed in r²SCAN with the channel's inner planes held. The barriers use this stack's line-up, HSE06 edges for the channel, and dielectric-dependent PBE0 edges for the vibrating glass. The channel is two mirrored halves, whose backs are capped with hydrogen and face each other across a gap.", "check_against_measurements": {"summary": "Barriers for holes were compared with 18 photoemission values from three groups, mostly of simple oxides on GaN. A change of insulator within one group's values was 0.63 eV off, against 1.03 eV for predicting no change, but among the metal oxides alone it was hardly better than predicting no change. Barriers for electrons failed the same check (1.6 eV off, no better than no change), and oxynitrides, the interface's own dipole and the other properties are unchecked.", "properties": {"barrier for holes": {"bar": "missed, with an error in a change of 0.63 eV, where 0.5 was allowed and predicting no change gives 1.03", "least_change_taken_as_resolved": "0.65 eV"}}, "failed": {"barrier for electrons": "an error in a change of 1.63 eV, against a bar of 0.50 and 1.60 for predicting no change"}}, "known_limit": "Against 12 measured cases on GaN and SiC, ten of this method's conduction edges were within about 0.8 eV, as often high as low. MgO's was about 3 eV too low, and that of an oxide of Al and Ti 1.5 eV too high. So a change in the barrier for electrons between insulators was no better than predicting none.", "caveats": ["By our own rule, a cell is partly crystallised if its cations' strongest Bragg peak is over half a perfect crystal's. Glassy ones have 0.15 to 0.4 of it, and some lie between.", "The hybrid's gaps of these glasses can miss those of real films by about 2 eV either way. Silica's is 9.9 eV against a measured 8.9 (Afanas'ev and Stesmans, 2000), and MgO's barriers on GaN are 2.3 eV for holes and 0.1 for electrons, against a measured 1.2 and 2.8 (Supardan and colleagues, 2019)."], "against_photoemission": "This very pair wasn't compared. In the check's Al₂O₃ on GaN, the insulator's conduction edge over the channel's valence edge is 0.13 eV above the median of 3 series of measurements (whose values span 0.8 eV), and the barrier for holes is within 0.1 eV of the median of 2 series of measurements (whose values span 0.8 eV). Nitrogen moves the valence edge, and this design may miss by another amount.", "quench_ps": 13.8, "partly_crystallised": false, "strongest_bragg_peak_of_the_cations": 0.168, "barriers_ev": {"electrons": 2.576, "holes": -0.315}, "r2scan_gap_at_one_k_point_ev": 1.111, "largest_force_left_ev_angstrom": 0.11, "structure_from_learned_potential": {"lattice_angstrom": [[9.567, 5.524, 0.0], [-9.567, 5.524, 0.0], [0.0, 0.0, 48.107]], "sites_fractional": [["Ga", 0.0099, 0.5055, 0.5818], ["Ga", 0.1786, 0.8382, 0.5834], ["Ga", 0.0055, 0.9969, 0.5798], ["Ga", 0.1806, 0.3485, 0.5779], ["Ga", 0.3457, 0.6742, 0.5847], ["Ga", 0.3307, 0.1712, 0.5851], ["Ga", 0.5085, 0.5015, 0.5839], ["Ga", 0.6767, 0.8357, 0.5833], ["Ga", 0.5109, 0.0118, 0.5829], ["Ga", 0.6747, 0.3383, 0.5822], ["Ga", 0.8481, 0.6708, 0.5829], ["Ga", 0.8553, 0.1771, 0.5846], ["N", 0.1776, 0.6718, 0.5698], ["N", 0.3418, 0.0097, 0.5704], ["N", 0.1676, 0.1702, 0.5687], ["N", 0.3506, 0.513, 0.5686], ["N", 0.5136, 0.8451, 0.5703], ["N", 0.5026, 0.3318, 0.5705], ["N", 0.6772, 0.6691, 0.5701], ["N", 0.8401, 0.0034, 0.5705], ["N", 0.6826, 0.1736, 0.5716], ["N", 0.841, 0.5023, 0.5693], ["N", 0.0115, 0.8355, 0.5686], ["N", 0.0092, 0.342, 0.5679], ["Ga", 0.1686, 0.6675, 0.5293], ["Ga", 0.3341, 0.0014, 0.5296], ["Ga", 0.1672, 0.1667, 0.5283], ["Ga", 0.337, 0.5035, 0.5285], ["Ga", 0.5015, 0.8346, 0.5296], ["Ga", 0.4995, 0.3329, 0.5296], ["Ga", 0.6676, 0.6666, 0.5295], ["Ga", 0.8332, 0.0003, 0.5292], ["Ga", 0.6689, 0.1673, 0.5297], ["Ga", 0.8343, 0.5004, 0.5288], ["Ga", 0.0013, 0.8327, 0.5284], ["Ga", 0.0, 0.3342, 0.5282], ["N", 0.0, 0.5, 0.5159], ["N", 0.1667, 0.8333, 0.5159], ["N", 0.0, 0.0, 0.5159], ["N", 0.1667, 0.3333, 0.5159], ["N", 0.3333, 0.6667, 0.5159], ["N", 0.3333, 0.1667, 0.5159], ["N", 0.5, 0.5, 0.5159], ["N", 0.6667, 0.8333, 0.5159], ["N", 0.5, 0.0, 0.5159], ["N", 0.6667, 0.3333, 0.5159], ["N", 0.8333, 0.6667, 0.5159], ["N", 0.8333, 0.1667, 0.5159], ["Ga", 0.0, 0.5, 0.4753], ["Ga", 0.1667, 0.8333, 0.4753], ["Ga", 0.0, 0.0, 0.4753], ["Ga", 0.1667, 0.3333, 0.4753], ["Ga", 0.3333, 0.6667, 0.4753], ["Ga", 0.3333, 0.1667, 0.4753], ["Ga", 0.5, 0.5, 0.4753], ["Ga", 0.6667, 0.8333, 0.4753], ["Ga", 0.5, 0.0, 0.4753], ["Ga", 0.6667, 0.3333, 0.4753], ["Ga", 0.8333, 0.6667, 0.4753], ["Ga", 0.8333, 0.1667, 0.4753], ["N", 0.1667, 0.6667, 0.462], ["N", 0.3333, 1.0, 0.462], ["N", 0.1667, 0.1667, 0.462], ["N", 0.3333, 0.5, 0.462], ["N", 0.5, 0.8333, 0.462], ["N", 0.5, 0.3333, 0.462], ["N", 0.6667, 0.6667, 0.462], ["N", 0.8333, 1.0, 0.462], ["N", 0.6667, 0.1667, 0.462], ["N", 0.8333, 0.5, 0.462], ["N", 0.0, 0.8333, 0.462], ["N", 1.0, 0.3333, 0.462], ["Ga", 0.1667, 0.6667, 0.4213], ["Ga", 0.3333, 1.0, 0.4213], ["Ga", 0.1667, 0.1667, 0.4213], ["Ga", 0.3333, 0.5, 0.4213], ["Ga", 0.5, 0.8333, 0.4213], ["Ga", 0.5, 0.3333, 0.4213], ["Ga", 0.6667, 0.6667, 0.4213], ["Ga", 0.8333, 1.0, 0.4213], ["Ga", 0.6667, 0.1667, 0.4213], ["Ga", 0.8333, 0.5, 0.4213], ["Ga", 0.0, 0.8333, 0.4213], ["Ga", 1.0, 0.3333, 0.4213], ["N", 0.0, 0.5, 0.408], ["N", 0.1667, 0.8333, 0.408], ["N", 0.0, 0.0, 0.408], ["N", 0.1667, 0.3333, 0.408], ["N", 0.3333, 0.6667, 0.408], ["N", 0.3333, 0.1667, 0.408], ["N", 0.5, 0.5, 0.408], ["N", 0.6667, 0.8333, 0.408], ["N", 0.5, 0.0, 0.408], ["N", 0.6667, 0.3333, 0.408], ["N", 0.8333, 0.6667, 0.408], ["N", 0.8333, 0.1667, 0.408], ["Ga", 0.0, 0.5, 0.3673], ["Ga", 0.1667, 0.8333, 0.3673], ["Ga", 0.0, 0.0, 0.3673], ["Ga", 0.1667, 0.3333, 0.3673], ["Ga", 0.3333, 0.6667, 0.3673], ["Ga", 0.3333, 0.1667, 0.3673], ["Ga", 0.5, 0.5, 0.3673], ["Ga", 0.6667, 0.8333, 0.3673], ["Ga", 0.5, 0.0, 0.3673], ["Ga", 0.6667, 0.3333, 0.3673], ["Ga", 0.8333, 0.6667, 0.3673], ["Ga", 0.8333, 0.1667, 0.3673], ["N", 0.1667, 0.6667, 0.354], ["N", 0.3333, 1.0, 0.354], ["N", 0.1667, 0.1667, 0.354], ["N", 0.3333, 0.5, 0.354], ["N", 0.5, 0.8333, 0.354], ["N", 0.5, 0.3333, 0.354], ["N", 0.6667, 0.6667, 0.354], ["N", 0.8333, 1.0, 0.354], ["N", 0.6667, 0.1667, 0.354], ["N", 0.8333, 0.5, 0.354], ["N", 0.0, 0.8333, 0.354], ["N", 1.0, 0.3333, 0.354], ["H", 0.3333, 1.0, 0.3328], ["H", 0.1667, 0.1667, 0.3328], ["H", 0.3333, 0.5, 0.3328], ["H", 0.5, 0.8333, 0.3328], ["H", 0.6667, 0.6667, 0.3328], ["H", 0.6667, 0.1667, 0.3328], ["H", 0.8333, 0.5, 0.3328], ["H", 0.0, 0.8333, 0.3328], ["H", 1.0, 0.3333, 0.3328], ["Ga", 0.9935, 0.4935, 0.9987], ["Ga", 0.1617, 0.831, 0.0022], ["Ga", 0.9973, 0.9947, 0.0015], ["Ga", 0.1604, 0.3253, 0.9997], ["Ga", 0.3283, 0.6637, 0.0033], ["Ga", 0.3275, 0.1605, 0.0018], ["Ga", 0.49, 0.4933, 0.0007], ["Ga", 0.6583, 0.8236, 0.0007], ["Ga", 0.4961, 0.9977, 0.001], ["Ga", 0.6608, 0.3366, 0.9975], ["Ga", 0.8302, 0.6614, 0.9996], ["Ga", 0.8209, 0.1548, 0.9982], ["N", 0.1591, 0.6624, 0.0134], ["N", 0.329, 0.9948, 0.0137], ["N", 0.1624, 0.1608, 0.0147], ["N", 0.3253, 0.4951, 0.0143], ["N", 0.4966, 0.8322, 0.0144], ["N", 0.4938, 0.3297, 0.0134], ["N", 0.6616, 0.6588, 0.0125], ["N", 0.8266, 0.992, 0.013], ["N", 0.661, 0.1684, 0.0121], ["N", 0.8302, 0.496, 0.0127], ["N", 0.9946, 0.8255, 0.0143], ["N", 0.9907, 0.3246, 0.0113], ["Ga", 0.1649, 0.6656, 0.0544], ["Ga", 0.3332, 0.9996, 0.0547], ["Ga", 0.1664, 0.1663, 0.0546], ["Ga", 0.3323, 0.4986, 0.0546], ["Ga", 0.5003, 0.8338, 0.0547], ["Ga", 0.5001, 0.3331, 0.054], ["Ga", 0.6664, 0.6657, 0.0539], ["Ga", 0.8326, 0.9995, 0.0538], ["Ga", 0.6668, 0.1681, 0.0533], ["Ga", 0.833, 0.4993, 0.0535], ["Ga", 0.999, 0.8322, 0.0546], ["Ga", 0.9987, 0.3321, 0.053], ["N", 0.0, 0.5, 0.0673], ["N", 0.1667, 0.8333, 0.0673], ["N", 0.0, 0.0, 0.0673], ["N", 0.1667, 0.3333, 0.0673], ["N", 0.3333, 0.6667, 0.0673], ["N", 0.3333, 0.1667, 0.0673], ["N", 0.5, 0.5, 0.0673], ["N", 0.6667, 0.8333, 0.0673], ["N", 0.5, 0.0, 0.0673], ["N", 0.6667, 0.3333, 0.0673], ["N", 0.8333, 0.6667, 0.0673], ["N", 0.8333, 0.1667, 0.0673], ["Ga", 0.0, 0.5, 0.108], ["Ga", 0.1667, 0.8333, 0.108], ["Ga", 0.0, 0.0, 0.108], ["Ga", 0.1667, 0.3333, 0.108], ["Ga", 0.3333, 0.6667, 0.108], ["Ga", 0.3333, 0.1667, 0.108], ["Ga", 0.5, 0.5, 0.108], ["Ga", 0.6667, 0.8333, 0.108], ["Ga", 0.5, 0.0, 0.108], ["Ga", 0.6667, 0.3333, 0.108], ["Ga", 0.8333, 0.6667, 0.108], ["Ga", 0.8333, 0.1667, 0.108], ["N", 0.1667, 0.6667, 0.1213], ["N", 0.3333, 1.0, 0.1213], ["N", 0.1667, 0.1667, 0.1213], ["N", 0.3333, 0.5, 0.1213], ["N", 0.5, 0.8333, 0.1213], ["N", 0.5, 0.3333, 0.1213], ["N", 0.6667, 0.6667, 0.1213], ["N", 0.8333, 1.0, 0.1213], ["N", 0.6667, 0.1667, 0.1213], ["N", 0.8333, 0.5, 0.1213], ["N", 0.0, 0.8333, 0.1213], ["N", 1.0, 0.3333, 0.1213], ["Ga", 0.1667, 0.6667, 0.162], ["Ga", 0.3333, 1.0, 0.162], ["Ga", 0.1667, 0.1667, 0.162], ["Ga", 0.3333, 0.5, 0.162], ["Ga", 0.5, 0.8333, 0.162], ["Ga", 0.5, 0.3333, 0.162], ["Ga", 0.6667, 0.6667, 0.162], ["Ga", 0.8333, 1.0, 0.162], ["Ga", 0.6667, 0.1667, 0.162], ["Ga", 0.8333, 0.5, 0.162], ["Ga", 0.0, 0.8333, 0.162], ["Ga", 1.0, 0.3333, 0.162], ["N", 0.0, 0.5, 0.1753], ["N", 0.1667, 0.8333, 0.1753], ["N", 0.0, 0.0, 0.1753], ["N", 0.1667, 0.3333, 0.1753], ["N", 0.3333, 0.6667, 0.1753], ["N", 0.3333, 0.1667, 0.1753], ["N", 0.5, 0.5, 0.1753], ["N", 0.6667, 0.8333, 0.1753], ["N", 0.5, 0.0, 0.1753], ["N", 0.6667, 0.3333, 0.1753], ["N", 0.8333, 0.6667, 0.1753], ["N", 0.8333, 0.1667, 0.1753], ["Ga", 0.0, 0.5, 0.216], ["Ga", 0.1667, 0.8333, 0.216], ["Ga", 0.0, 0.0, 0.216], ["Ga", 0.1667, 0.3333, 0.216], ["Ga", 0.3333, 0.6667, 0.216], ["Ga", 0.3333, 0.1667, 0.216], ["Ga", 0.5, 0.5, 0.216], ["Ga", 0.6667, 0.8333, 0.216], ["Ga", 0.5, 0.0, 0.216], ["Ga", 0.6667, 0.3333, 0.216], ["Ga", 0.8333, 0.6667, 0.216], ["Ga", 0.8333, 0.1667, 0.216], ["N", 0.1667, 0.6667, 0.2293], ["N", 0.3333, 1.0, 0.2293], ["N", 0.1667, 0.1667, 0.2293], ["N", 0.3333, 0.5, 0.2293], ["N", 0.5, 0.8333, 0.2293], ["N", 0.5, 0.3333, 0.2293], ["N", 0.6667, 0.6667, 0.2293], ["N", 0.8333, 1.0, 0.2293], ["N", 0.6667, 0.1667, 0.2293], ["N", 0.8333, 0.5, 0.2293], ["N", 0.0, 0.8333, 0.2293], ["N", 1.0, 0.3333, 0.2293], ["H", 0.3333, 1.0, 0.2505], ["H", 0.1667, 0.1667, 0.2505], ["H", 0.3333, 0.5, 0.2505], ["H", 0.5, 0.8333, 0.2505], ["H", 0.6667, 0.6667, 0.2505], ["H", 0.6667, 0.1667, 0.2505], ["H", 0.8333, 0.5, 0.2505], ["H", 0.0, 0.8333, 0.2505], ["H", 1.0, 0.3333, 0.2505], ["O", 0.3011, 0.4651, 0.7725], ["Al", 0.0163, 0.1591, 0.8397], ["O", 0.1841, 0.497, 0.8675], ["O", 0.3403, 0.1552, 0.9625], ["Al", 0.3225, 0.3048, 0.9496], ["Al", 0.3403, 0.0064, 0.9452], ["Al", 0.6716, 0.2327, 0.7039], ["N", 0.2503, 0.8146, 0.7237], ["N", 0.1639, 0.3027, 0.8229], ["Al", 0.0365, 0.666, 0.6375], ["O", 0.3187, 0.6639, 0.9646], ["Al", 0.6217, 0.951, 0.9486], ["O", 0.4831, 0.0838, 0.7099], ["O", 0.3587, 0.9518, 0.8356], ["O", 0.0818, 0.2357, 0.6604], ["O", 0.6766, 0.3501, 0.6216], ["Al", 0.2317, 0.8163, 0.7636], ["Al", 0.3796, 0.7525, 0.7338], ["O", 0.0924, 0.2049, 0.8751], ["Al", 0.5568, 0.3506, 0.747], ["Al", 0.1509, 0.3094, 0.7853], ["Al", 0.4487, 0.6357, 0.9473], ["O", 0.6, 0.7915, 0.9626], ["O", 0.0717, 0.657, 0.6721], ["Ba", 0.2272, 0.059, 0.8122], ["Al", 0.4945, 0.0483, 0.7469], ["Al", 0.0754, 0.3893, 0.6366], ["Al", 0.1723, 0.1681, 0.7354], ["O", 0.3722, 0.843, 0.6708], ["O", 0.008, 0.9681, 0.9649], ["N", 0.6402, 0.3776, 0.7114], ["O", 0.6506, 0.952, 0.9134], ["Al", 0.3942, 0.0084, 0.8721], ["Al", 0.7491, 0.5752, 0.7043], ["Al", 0.2864, 0.453, 0.8429], ["O", 0.2997, 0.2769, 0.9153], ["O", 0.9028, 0.8793, 0.671], ["O", 0.1891, 0.4914, 0.6648], ["O", 0.0902, 0.8269, 0.7734], ["Al", 0.3998, 0.3365, 0.643], ["O", 0.3909, 0.8215, 0.8783], ["O", 0.37, 0.2534, 0.7294], ["O", 0.052, 0.5019, 0.7244], ["N", 0.3403, 0.6035, 0.712], ["Al", 0.4863, 0.5836, 0.7003], ["O", 0.5442, 0.9152, 0.7428], ["O", 0.7178, 0.5686, 0.6687], ["Al", 0.5546, 0.8322, 0.8865], ["Al", 0.6941, 0.097, 0.8482], ["Al", 0.3217, 0.9384, 0.6946], ["O", 0.3838, 0.9729, 0.7768], ["Al", 0.992, 0.8277, 0.9459], ["Ba", 0.8025, 0.3347, 0.7908], ["O", 0.8463, 0.6717, 0.9602], ["Ba", 0.9748, 0.105, 0.9265], ["Al", 0.4584, 0.2902, 0.6965], ["Al", 0.8459, 0.8962, 0.8004], ["O", 0.1958, 0.3626, 0.6161], ["Al", 0.677, 0.6466, 0.7806], ["O", 0.1618, 0.1681, 0.7711], ["Al", 0.1812, 0.6778, 0.9489], ["O", 0.9689, 0.8592, 0.9124], ["O", 0.8389, 0.7945, 0.7686], ["O", 0.8018, 0.2167, 0.7209], ["O", 0.6492, 0.9213, 0.8534], ["Al", 0.2755, 0.6526, 0.8919], ["O", 0.4829, 0.2519, 0.6611], ["O", 0.554, 0.6959, 0.7678], ["N", 0.0997, 0.2651, 0.717], ["O", 0.0573, 0.9829, 0.7265], ["O", 0.3004, 0.1088, 0.8661], ["O", 0.0251, 0.5088, 0.6214], ["Al", 0.3948, 0.6373, 0.7884], ["O", 0.8889, 0.2133, 0.8513], ["N", 0.7141, 0.7287, 0.8159], ["O", 0.7006, 0.8105, 0.6232], ["O", 0.6245, 0.6089, 0.7191], ["O", 0.954, 0.333, 0.907], ["N", 0.1403, 0.6455, 0.9131], ["O", 0.6935, 0.1908, 0.6693], ["N", 0.2824, 0.6846, 0.7674], ["O", 0.7903, 0.9982, 0.7825], ["Al", 0.7266, 0.5241, 0.9381], ["N", 0.4172, 0.6384, 0.911], ["O", 0.6583, 0.378, 0.9607], ["Al", 0.0702, 0.6552, 0.7087], ["O", 0.3815, 0.0225, 0.9111], ["O", 0.5027, 0.6797, 0.6697], ["O", 0.1745, 0.8395, 0.9591], ["N", 0.2025, 0.9835, 0.6773], ["N", 0.2742, 0.173, 0.6238], ["O", 0.4997, 0.0354, 0.6233], ["O", 0.5878, 0.217, 0.7587], ["Al", 0.1843, 0.5081, 0.7519], ["Al", 0.8597, 0.8222, 0.6371], ["Al", 0.029, 0.8857, 0.6944], ["O", 0.4813, 0.9845, 0.9612], ["O", 0.3733, 0.3872, 0.6799], ["Al", 0.6252, 0.88, 0.7722], ["O", 0.9686, 0.9959, 0.8264], ["O", 0.5119, 0.8354, 0.8025], ["O", 0.6391, 0.1141, 0.8149], ["Al", 0.4712, 0.9683, 0.8099], ["N", 0.8721, 0.67, 0.6226], ["Ba", 0.8422, 0.7085, 0.8737], ["Al", 0.9807, 0.4904, 0.922], ["O", 0.384, 0.4127, 0.8676], ["O", 0.021, 0.5247, 0.9604], ["N", 0.1916, 0.8394, 0.6233], ["Ba", 0.8315, 0.0619, 0.6835], ["Al", 0.5906, 0.1976, 0.6434], ["Ba", 0.6567, 0.2165, 0.9169], ["N", 0.5245, 0.5032, 0.624], ["Al", 0.7005, 0.5171, 0.6353], ["Al", 0.1915, 0.3589, 0.6867], ["Al", 0.0316, 0.3326, 0.8759], ["Al", 0.3266, 0.661, 0.675], ["Al", 0.1944, 0.9955, 0.6401], ["O", 0.5893, 0.6951, 0.8704], ["O", 0.5858, 0.1246, 0.8704], ["O", 0.8307, 0.4957, 0.9144], ["Al", 0.2752, 0.2356, 0.8808], ["O", 0.6415, 0.4788, 0.7721], ["O", 0.451, 0.4837, 0.962], ["O", 0.772, 0.0995, 0.9616], ["O", 0.934, 0.2054, 0.6202], ["O", 0.4076, 0.6028, 0.8247], ["Al", 0.4927, 0.5464, 0.8926], ["N", 0.9368, 0.7096, 0.7155], ["Al", 0.5847, 0.7525, 0.8345], ["N", 0.3902, 0.7121, 0.6226], ["O", 0.621, 0.5413, 0.9131], ["O", 0.0092, 0.984, 0.6212], ["Al", 0.097, 0.1768, 0.6273], ["Al", 0.3668, 0.8574, 0.6341], ["Al", 0.9738, 0.3119, 0.7325], ["O", 0.1695, 0.2931, 0.9631], ["Al", 0.9773, 0.8231, 0.7477], ["Al", 0.5266, 0.6724, 0.6342], ["N", 0.0269, 0.3541, 0.7685]]}, "structure_after_r2scan": {"lattice_angstrom": [[9.567, 5.524, 0.0], [-9.567, 5.524, 0.0], [0.0, 0.0, 48.107]], "sites_fractional": [["Ga", 0.0083, 0.5037, 0.5826], ["Ga", 0.1765, 0.8365, 0.584], ["Ga", 0.0036, 0.9959, 0.5803], ["Ga", 0.1788, 0.3471, 0.5788], ["Ga", 0.3441, 0.6732, 0.585], ["Ga", 0.3278, 0.1688, 0.5854], ["Ga", 0.5074, 0.4998, 0.5843], ["Ga", 0.6749, 0.8342, 0.5835], ["Ga", 0.5098, 0.0106, 0.5834], ["Ga", 0.6735, 0.3369, 0.5826], ["Ga", 0.8465, 0.6697, 0.5834], ["Ga", 0.8534, 0.1753, 0.5842], ["N", 0.1757, 0.6704, 0.57], ["N", 0.3405, 0.0078, 0.5706], ["N", 0.1658, 0.1693, 0.5687], ["N", 0.349, 0.5113, 0.5689], ["N", 0.5124, 0.8443, 0.5703], ["N", 0.5012, 0.3301, 0.5706], ["N", 0.6757, 0.6677, 0.5701], ["N", 0.8383, 0.0012, 0.5702], ["N", 0.6808, 0.1726, 0.5715], ["N", 0.84, 0.5012, 0.5696], ["N", 0.0101, 0.8348, 0.5688], ["N", 0.0087, 0.3419, 0.568], ["Ga", 0.1682, 0.6672, 0.5296], ["Ga", 0.3339, 0.0013, 0.5299], ["Ga", 0.1669, 0.1668, 0.5286], ["Ga", 0.3367, 0.5032, 0.5289], ["Ga", 0.5015, 0.8347, 0.5298], ["Ga", 0.4992, 0.3327, 0.5299], ["Ga", 0.6675, 0.6664, 0.5297], ["Ga", 0.833, 0.9999, 0.5293], ["Ga", 0.6685, 0.1671, 0.5299], ["Ga", 0.8344, 0.5004, 0.5292], ["Ga", 0.0012, 0.8327, 0.5288], ["Ga", 0.0004, 0.3346, 0.5284], ["N", 0.0, 0.5, 0.5159], ["N", 0.1667, 0.8333, 0.5159], ["N", 0.0, 0.0, 0.5159], ["N", 0.1667, 0.3333, 0.5159], ["N", 0.3333, 0.6667, 0.5159], ["N", 0.3333, 0.1667, 0.5159], ["N", 0.5, 0.5, 0.5159], ["N", 0.6667, 0.8333, 0.5159], ["N", 0.5, 0.0, 0.5159], ["N", 0.6667, 0.3333, 0.5159], ["N", 0.8333, 0.6667, 0.5159], ["N", 0.8333, 0.1667, 0.5159], ["Ga", 0.0, 0.5, 0.4753], ["Ga", 0.1667, 0.8333, 0.4753], ["Ga", 0.0, 0.0, 0.4753], ["Ga", 0.1667, 0.3333, 0.4753], ["Ga", 0.3333, 0.6667, 0.4753], ["Ga", 0.3333, 0.1667, 0.4753], ["Ga", 0.5, 0.5, 0.4753], ["Ga", 0.6667, 0.8333, 0.4753], ["Ga", 0.5, 0.0, 0.4753], ["Ga", 0.6667, 0.3333, 0.4753], ["Ga", 0.8333, 0.6667, 0.4753], ["Ga", 0.8333, 0.1667, 0.4753], ["N", 0.1667, 0.6667, 0.462], ["N", 0.3333, 1.0, 0.462], ["N", 0.1667, 0.1667, 0.462], ["N", 0.3333, 0.5, 0.462], ["N", 0.5, 0.8333, 0.462], ["N", 0.5, 0.3333, 0.462], ["N", 0.6667, 0.6667, 0.462], ["N", 0.8333, 1.0, 0.462], ["N", 0.6667, 0.1667, 0.462], ["N", 0.8333, 0.5, 0.462], ["N", 0.0, 0.8333, 0.462], ["N", 1.0, 0.3333, 0.462], ["Ga", 0.1667, 0.6667, 0.4213], ["Ga", 0.3333, 1.0, 0.4213], ["Ga", 0.1667, 0.1667, 0.4213], ["Ga", 0.3333, 0.5, 0.4213], ["Ga", 0.5, 0.8333, 0.4213], ["Ga", 0.5, 0.3333, 0.4213], ["Ga", 0.6667, 0.6667, 0.4213], ["Ga", 0.8333, 1.0, 0.4213], ["Ga", 0.6667, 0.1667, 0.4213], ["Ga", 0.8333, 0.5, 0.4213], ["Ga", 0.0, 0.8333, 0.4213], ["Ga", 1.0, 0.3333, 0.4213], ["N", 0.0, 0.5, 0.408], ["N", 0.1667, 0.8333, 0.408], ["N", 0.0, 0.0, 0.408], ["N", 0.1667, 0.3333, 0.408], ["N", 0.3333, 0.6667, 0.408], ["N", 0.3333, 0.1667, 0.408], ["N", 0.5, 0.5, 0.408], ["N", 0.6667, 0.8333, 0.408], ["N", 0.5, 0.0, 0.408], ["N", 0.6667, 0.3333, 0.408], ["N", 0.8333, 0.6667, 0.408], ["N", 0.8333, 0.1667, 0.408], ["Ga", 0.0, 0.5, 0.3673], ["Ga", 0.1667, 0.8333, 0.3673], ["Ga", 0.0, 0.0, 0.3673], ["Ga", 0.1667, 0.3333, 0.3673], ["Ga", 0.3333, 0.6667, 0.3673], ["Ga", 0.3333, 0.1667, 0.3673], ["Ga", 0.5, 0.5, 0.3673], ["Ga", 0.6667, 0.8333, 0.3673], ["Ga", 0.5, 0.0, 0.3673], ["Ga", 0.6667, 0.3333, 0.3673], ["Ga", 0.8333, 0.6667, 0.3673], ["Ga", 0.8333, 0.1667, 0.3673], ["N", 0.1667, 0.6667, 0.354], ["N", 0.3333, 1.0, 0.354], ["N", 0.1667, 0.1667, 0.354], ["N", 0.3333, 0.5, 0.354], ["N", 0.5, 0.8333, 0.354], ["N", 0.5, 0.3333, 0.354], ["N", 0.6667, 0.6667, 0.354], ["N", 0.8333, 1.0, 0.354], ["N", 0.6667, 0.1667, 0.354], ["N", 0.8333, 0.5, 0.354], ["N", 0.0, 0.8333, 0.354], ["N", 1.0, 0.3333, 0.354], ["H", 0.3333, 1.0, 0.3328], ["H", 0.1667, 0.1667, 0.3328], ["H", 0.3333, 0.5, 0.3328], ["H", 0.5, 0.8333, 0.3328], ["H", 0.6667, 0.6667, 0.3328], ["H", 0.6667, 0.1667, 0.3328], ["H", 0.8333, 0.5, 0.3328], ["H", 0.0, 0.8333, 0.3328], ["H", 1.0, 0.3333, 0.3328], ["Ga", 0.9916, 0.494, 0.9987], ["Ga", 0.1596, 0.8313, 0.0018], ["Ga", 0.9961, 0.9955, 0.0013], ["Ga", 0.1581, 0.3258, 0.0], ["Ga", 0.3262, 0.6643, 0.0032], ["Ga", 0.326, 0.1612, 0.0019], ["Ga", 0.4877, 0.4932, 0.0004], ["Ga", 0.6565, 0.8242, 0.0003], ["Ga", 0.4942, 0.9984, 0.0009], ["Ga", 0.6588, 0.338, 0.9976], ["Ga", 0.8285, 0.6619, 0.9993], ["Ga", 0.8186, 0.155, 0.9984], ["N", 0.1575, 0.6632, 0.0136], ["N", 0.3271, 0.995, 0.0139], ["N", 0.1609, 0.1611, 0.0149], ["N", 0.3238, 0.4961, 0.0145], ["N", 0.4952, 0.8329, 0.0145], ["N", 0.4918, 0.3304, 0.0137], ["N", 0.6596, 0.6592, 0.0124], ["N", 0.8251, 0.9919, 0.0131], ["N", 0.659, 0.1693, 0.0123], ["N", 0.8286, 0.497, 0.0129], ["N", 0.993, 0.8257, 0.0142], ["N", 0.9885, 0.325, 0.0116], ["Ga", 0.1647, 0.6659, 0.0542], ["Ga", 0.3329, 0.9996, 0.0545], ["Ga", 0.1661, 0.1663, 0.0545], ["Ga", 0.3321, 0.4988, 0.0544], ["Ga", 0.5001, 0.8339, 0.0545], ["Ga", 0.4998, 0.3333, 0.0539], ["Ga", 0.6661, 0.6657, 0.0536], ["Ga", 0.8324, 0.9993, 0.0536], ["Ga", 0.6663, 0.1682, 0.0532], ["Ga", 0.8328, 0.4995, 0.0533], ["Ga", 0.9988, 0.8321, 0.0544], ["Ga", 0.9983, 0.3321, 0.053], ["N", 0.0, 0.5, 0.0673], ["N", 0.1667, 0.8333, 0.0673], ["N", 0.0, 0.0, 0.0673], ["N", 0.1667, 0.3333, 0.0673], ["N", 0.3333, 0.6667, 0.0673], ["N", 0.3333, 0.1667, 0.0673], ["N", 0.5, 0.5, 0.0673], ["N", 0.6667, 0.8333, 0.0673], ["N", 0.5, 0.0, 0.0673], ["N", 0.6667, 0.3333, 0.0673], ["N", 0.8333, 0.6667, 0.0673], ["N", 0.8333, 0.1667, 0.0673], ["Ga", 0.0, 0.5, 0.108], ["Ga", 0.1667, 0.8333, 0.108], ["Ga", 0.0, 0.0, 0.108], ["Ga", 0.1667, 0.3333, 0.108], ["Ga", 0.3333, 0.6667, 0.108], ["Ga", 0.3333, 0.1667, 0.108], ["Ga", 0.5, 0.5, 0.108], ["Ga", 0.6667, 0.8333, 0.108], ["Ga", 0.5, 0.0, 0.108], ["Ga", 0.6667, 0.3333, 0.108], ["Ga", 0.8333, 0.6667, 0.108], ["Ga", 0.8333, 0.1667, 0.108], ["N", 0.1667, 0.6667, 0.1213], ["N", 0.3333, 1.0, 0.1213], ["N", 0.1667, 0.1667, 0.1213], ["N", 0.3333, 0.5, 0.1213], ["N", 0.5, 0.8333, 0.1213], ["N", 0.5, 0.3333, 0.1213], ["N", 0.6667, 0.6667, 0.1213], ["N", 0.8333, 1.0, 0.1213], ["N", 0.6667, 0.1667, 0.1213], ["N", 0.8333, 0.5, 0.1213], ["N", 0.0, 0.8333, 0.1213], ["N", 1.0, 0.3333, 0.1213], ["Ga", 0.1667, 0.6667, 0.162], ["Ga", 0.3333, 1.0, 0.162], ["Ga", 0.1667, 0.1667, 0.162], ["Ga", 0.3333, 0.5, 0.162], ["Ga", 0.5, 0.8333, 0.162], ["Ga", 0.5, 0.3333, 0.162], ["Ga", 0.6667, 0.6667, 0.162], ["Ga", 0.8333, 1.0, 0.162], ["Ga", 0.6667, 0.1667, 0.162], ["Ga", 0.8333, 0.5, 0.162], ["Ga", 0.0, 0.8333, 0.162], ["Ga", 1.0, 0.3333, 0.162], ["N", 0.0, 0.5, 0.1753], ["N", 0.1667, 0.8333, 0.1753], ["N", 0.0, 0.0, 0.1753], ["N", 0.1667, 0.3333, 0.1753], ["N", 0.3333, 0.6667, 0.1753], ["N", 0.3333, 0.1667, 0.1753], ["N", 0.5, 0.5, 0.1753], ["N", 0.6667, 0.8333, 0.1753], ["N", 0.5, 0.0, 0.1753], ["N", 0.6667, 0.3333, 0.1753], ["N", 0.8333, 0.6667, 0.1753], ["N", 0.8333, 0.1667, 0.1753], ["Ga", 0.0, 0.5, 0.216], ["Ga", 0.1667, 0.8333, 0.216], ["Ga", 0.0, 0.0, 0.216], ["Ga", 0.1667, 0.3333, 0.216], ["Ga", 0.3333, 0.6667, 0.216], ["Ga", 0.3333, 0.1667, 0.216], ["Ga", 0.5, 0.5, 0.216], ["Ga", 0.6667, 0.8333, 0.216], ["Ga", 0.5, 0.0, 0.216], ["Ga", 0.6667, 0.3333, 0.216], ["Ga", 0.8333, 0.6667, 0.216], ["Ga", 0.8333, 0.1667, 0.216], ["N", 0.1667, 0.6667, 0.2293], ["N", 0.3333, 1.0, 0.2293], ["N", 0.1667, 0.1667, 0.2293], ["N", 0.3333, 0.5, 0.2293], ["N", 0.5, 0.8333, 0.2293], ["N", 0.5, 0.3333, 0.2293], ["N", 0.6667, 0.6667, 0.2293], ["N", 0.8333, 1.0, 0.2293], ["N", 0.6667, 0.1667, 0.2293], ["N", 0.8333, 0.5, 0.2293], ["N", 0.0, 0.8333, 0.2293], ["N", 1.0, 0.3333, 0.2293], ["H", 0.3333, 1.0, 0.2505], ["H", 0.1667, 0.1667, 0.2505], ["H", 0.3333, 0.5, 0.2505], ["H", 0.5, 0.8333, 0.2505], ["H", 0.6667, 0.6667, 0.2505], ["H", 0.6667, 0.1667, 0.2505], ["H", 0.8333, 0.5, 0.2505], ["H", 0.0, 0.8333, 0.2505], ["H", 1.0, 0.3333, 0.2505], ["O", 0.2783, 0.4693, 0.7753], ["Al", 0.0046, 0.1533, 0.8406], ["O", 0.1727, 0.4959, 0.8678], ["O", 0.3361, 0.1555, 0.9629], ["Al", 0.3136, 0.3024, 0.9497], ["Al", 0.3348, 0.0067, 0.9455], ["Al", 0.665, 0.2371, 0.7046], ["N", 0.2441, 0.8202, 0.7251], ["N", 0.1532, 0.2976, 0.8242], ["Al", 0.0338, 0.6629, 0.6387], ["O", 0.3137, 0.6643, 0.9647], ["Al", 0.6154, 0.9503, 0.9486], ["O", 0.4788, 0.0839, 0.7106], ["O", 0.3446, 0.9478, 0.8361], ["O", 0.068, 0.2325, 0.6604], ["O", 0.676, 0.3481, 0.6218], ["Al", 0.2225, 0.8266, 0.7647], ["Al", 0.3669, 0.7543, 0.7364], ["O", 0.0811, 0.2022, 0.8761], ["Al", 0.5405, 0.3463, 0.7473], ["Al", 0.1341, 0.3062, 0.7868], ["Al", 0.4425, 0.6347, 0.947], ["O", 0.5943, 0.7905, 0.9626], ["O", 0.0673, 0.6515, 0.6733], ["Ba", 0.2283, 0.073, 0.8125], ["Al", 0.4877, 0.0507, 0.7477], ["Al", 0.0736, 0.3871, 0.6378], ["Al", 0.1599, 0.1681, 0.736], ["O", 0.3684, 0.842, 0.6711], ["O", 0.0059, 0.9687, 0.9649], ["N", 0.6266, 0.38, 0.7121], ["O", 0.6436, 0.9527, 0.9136], ["Al", 0.3838, 0.0063, 0.8725], ["Al", 0.7473, 0.5769, 0.7048], ["Al", 0.2755, 0.4513, 0.8436], ["O", 0.284, 0.2674, 0.9159], ["O", 0.8982, 0.8779, 0.6712], ["O", 0.1891, 0.4899, 0.6659], ["O", 0.0821, 0.8378, 0.7746], ["Al", 0.3935, 0.3301, 0.643], ["O", 0.382, 0.8223, 0.8789], ["O", 0.3572, 0.2505, 0.7296], ["O", 0.0503, 0.5089, 0.7281], ["N", 0.3492, 0.6236, 0.7126], ["Al", 0.507, 0.6273, 0.7041], ["O", 0.5346, 0.9166, 0.7452], ["O", 0.7214, 0.5657, 0.6692], ["Al", 0.5453, 0.8327, 0.8868], ["Al", 0.6849, 0.0969, 0.8482], ["Al", 0.3184, 0.9385, 0.6952], ["O", 0.3761, 0.9793, 0.7778], ["Al", 0.9852, 0.8285, 0.9452], ["Ba", 0.7849, 0.3432, 0.7915], ["O", 0.8416, 0.6735, 0.9602], ["Ba", 0.9662, 0.1048, 0.9264], ["Al", 0.4454, 0.2872, 0.6963], ["Al", 0.8373, 0.8895, 0.8015], ["O", 0.1934, 0.3604, 0.6168], ["Al", 0.6613, 0.6441, 0.7812], ["O", 0.1484, 0.1697, 0.7716], ["Al", 0.1758, 0.6768, 0.9487], ["O", 0.9598, 0.863, 0.9123], ["O", 0.8266, 0.7875, 0.7695], ["O", 0.7953, 0.2255, 0.7225], ["O", 0.6411, 0.9222, 0.8539], ["Al", 0.2649, 0.6522, 0.8919], ["O", 0.4809, 0.2489, 0.6611], ["O", 0.5388, 0.6951, 0.7686], ["N", 0.0854, 0.2622, 0.7172], ["O", 0.0439, 0.9826, 0.7267], ["O", 0.2938, 0.1102, 0.8666], ["O", 0.0243, 0.5067, 0.6221], ["Al", 0.3826, 0.6408, 0.7901], ["O", 0.8784, 0.2108, 0.8518], ["N", 0.7013, 0.7237, 0.8168], ["O", 0.6976, 0.8069, 0.6228], ["O", 0.648, 0.6429, 0.7195], ["O", 0.9452, 0.3333, 0.9072], ["N", 0.1312, 0.6479, 0.9133], ["O", 0.6928, 0.1925, 0.6705], ["N", 0.2684, 0.6925, 0.7705], ["O", 0.7819, 0.9929, 0.7843], ["Al", 0.7196, 0.5261, 0.9379], ["N", 0.4065, 0.6381, 0.9111], ["O", 0.6525, 0.3822, 0.9613], ["Al", 0.0686, 0.6582, 0.7101], ["O", 0.3732, 0.0221, 0.9115], ["O", 0.5046, 0.6805, 0.6698], ["O", 0.1709, 0.8395, 0.9598], ["N", 0.1966, 0.9807, 0.6779], ["N", 0.2679, 0.1677, 0.6237], ["O", 0.4989, 0.0344, 0.6236], ["O", 0.5772, 0.2187, 0.7596], ["Al", 0.1539, 0.5137, 0.7593], ["Al", 0.8564, 0.8207, 0.6374], ["Al", 0.0231, 0.8844, 0.695], ["O", 0.4763, 0.9851, 0.9615], ["O", 0.3514, 0.3639, 0.6782], ["Al", 0.616, 0.88, 0.774], ["O", 0.9592, 0.9882, 0.8282], ["O", 0.5029, 0.8363, 0.8041], ["O", 0.6268, 0.1153, 0.8153], ["Al", 0.4597, 0.9684, 0.8107], ["N", 0.8705, 0.6685, 0.623], ["Ba", 0.8387, 0.7288, 0.8707], ["Al", 0.9727, 0.4916, 0.9218], ["O", 0.3736, 0.4124, 0.8686], ["O", 0.0157, 0.5247, 0.9607], ["N", 0.1893, 0.8365, 0.6238], ["Ba", 0.8301, 0.0606, 0.6881], ["Al", 0.5909, 0.1968, 0.6442], ["Ba", 0.6496, 0.2174, 0.9165], ["N", 0.5222, 0.4998, 0.6244], ["Al", 0.6985, 0.514, 0.636], ["Al", 0.1835, 0.3502, 0.6868], ["Al", 0.0215, 0.3311, 0.8759], ["Al", 0.3264, 0.6603, 0.6758], ["Al", 0.1919, 0.9925, 0.6408], ["O", 0.5824, 0.6977, 0.871], ["O", 0.5755, 0.1223, 0.8706], ["O", 0.8214, 0.4943, 0.9148], ["Al", 0.2646, 0.2344, 0.8811], ["O", 0.6161, 0.4738, 0.7727], ["O", 0.4413, 0.4817, 0.9623], ["O", 0.7653, 0.0966, 0.9623], ["O", 0.932, 0.2022, 0.6192], ["O", 0.3961, 0.604, 0.8262], ["Al", 0.4853, 0.5487, 0.8928], ["N", 0.9346, 0.7099, 0.7166], ["Al", 0.5743, 0.7533, 0.8349], ["N", 0.3892, 0.711, 0.6228], ["O", 0.6095, 0.5418, 0.9141], ["O", 0.0035, 0.9809, 0.6211], ["Al", 0.0886, 0.1728, 0.6278], ["Al", 0.3656, 0.8557, 0.6346], ["Al", 0.9679, 0.3154, 0.7342], ["O", 0.1618, 0.2908, 0.9637], ["Al", 0.9665, 0.8239, 0.7484], ["Al", 0.524, 0.6691, 0.6345], ["N", 0.0047, 0.3487, 0.7715]]}, "definitions": "The barrier for holes is the channel's valence edge less the insulator's, and that for electrons is the insulator's conduction edge less the channel's. By our own rule, the glass's valence edge passes over one filled level for every 20 anions, which in oxides usually puts it 0.2 to 0.7 eV under the highest, and with nitrogen can put it further. Its conduction edge passes over up to as many empty levels that are spread over fewer than ten atoms.", "run_times": ["r²SCAN and HSE06 on the channel's crystal (4 atoms): 11 s on 16 vCPUs (Intel Xeon).", "melt, quench and vibrations of the glass with PET-MAD, 6 runs (123 atoms): 1,304 to 2,643 s each on 4 vCPUs (AMD EPYC, Intel Xeon).", "r²SCAN relaxation of the glass in the DFT code, 6 runs (123 atoms): 203 to 426 s each on 16 vCPUs (AMD EPYC, Intel Xeon).", "levels of the glass in the DFT code, once with HSE06 and twice with dielectric-dependent PBE0, 6 runs (123 atoms): 145 to 244 s each on 16 vCPUs (AMD EPYC).", "melt and quench of the insulator on the channel with PET-MAD, 10 runs (308 atoms): 879 to 1,975 s each on 16 vCPUs (AMD EPYC, Intel Xeon).", "r²SCAN relaxation of the stack in the DFT code, 10 runs (398 atoms): 389 to 859 s each on 16 vCPUs (AMD EPYC, Intel Xeon)."]}